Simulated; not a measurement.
{"material": "amorphous SiO₂/largely crystalline HfO₂ with an oxide layer of 50% Lu and 50% Mg", "family": "dipole layers between amorphous silica and largely crystalline hafnia", "design": {"dopant": "Mg", "codopant": "Lu", "share": 50}, "added_cations_1e14_per_cm2": {"Lu": 3.63, "Mg": 3.63}, "method": "Learned potentials made this structure. NEP89 quenched the two films, and PET-MAD relaxed them, and then, with every mass set to 25 u, melted the middle of the stack at 5000 K, held it at 3200 K for 4.5 ps, cooled it to 1400 K in 9 ps and then to 100 K, and relaxed it. r²SCAN at 500 eV (PAW, Γ point, dipole correction) then relaxed it for up to 12 steps, towards 0.12 eV/Å. Atoms tagged 0 stayed where the potentials put them, and those tagged 2 moved as one body. The undoped stacks' and crystalline oxides' values were calculated beforehand in the DFT code, with the same PAW files. A threshold shift is the vacuum step of a blank, which is the same stack with a layer of HfO₂, less this stack's.", "check_against_measurements": "This method missed its check: for six elements, differences between mean shifts were 0.32 V off, where 0.25 was allowed and predicting no change gives 0.44. That supports a large change's direction, and not its size. The other quantities are unchecked. No measured shift was compared for Lu.", "limits": "There is no silicon channel, gate metal or fixed charge, and the layer was put at the interface by hand. The potentials have no explicit long-range electrostatics. PET-MAD's energies favour large dipoles more than r²SCAN's do, so it probably exaggerates differences between layers. The slab's free faces can set its gap. The melt's height is fixed by an assumed volume for each oxide, which the added thickness mostly repeats.", "note": "This is one small glass. Its step scatters from glass to glass by 0.6 to 1.2 V, depending on the layer, so only the mean of many is a prediction. A state's shares are as the DFT code divides it among the atoms, and another division would give other shares.", "zero_of_the_shifts": "The blank only adds HfO₂ to HfO₂, which should shift nothing, yet its vacuum step lies 0.26 ± 0.05 V from that of the stack with no layer, for an unknown cause. So the zero of these shifts is unsure by about that much, and those from the blank were mostly more negative than the measured ones.", "threshold_shift_of_all_cells_V": {"mean": -0.289, "standard_error": 0.077, "cells": 128, "mean_from_the_stack_with_no_layer": -0.025}, "r2SCAN": {"vacuum_step_hafnia_less_silica_eV": -1.322, "slab_gap_eV": 3.508, "highest_filled_state_shares": {"Si": 0.01, "O": 0.85, "Hf": 0.01, "Mg": 0.01, "Lu": 0.12}, "lowest_empty_state_shares": {"Si": 0.0, "O": 0.4, "Hf": 0.6, "Mg": 0.0, "Lu": 0.0}, "threshold_shift_V": 0.361, "largest_force_left_eV_per_angstrom": 0.07, "dopants": {"Lu": {"effective_coordination_number": 5.23, "oxygen_bond_angstrom": 2.201, "share_of_its_oxygens_on_Si": 0.58, "share_of_its_oxygens_on_Hf": 0.42}, "Mg": {"effective_coordination_number": 4.13, "oxygen_bond_angstrom": 2.038, "share_of_its_oxygens_on_Si": 0.67, "share_of_its_oxygens_on_Hf": 0.56}}, "Si_O_Si_bridges": 39, "oxygens_on_one_Si": 18, "O_O_bonds": 0}, "structure_from_the_learned_potentials": {"cell_angstrom": [10.5, 10.5, 29.0], "elements": "Si O Si O O Si Si O Si O O O O Si O Si O O O O Si O Si O O Si Si Si O O O O Si O O Si O O O Si O O O Si O Si O O O O O O O Si Si O O O O O O O Si Si Si O Si O O Si O O Hf Hf Hf Hf Hf O O O Hf Hf O Hf Hf O O O O O O Hf O O O O O O Hf Hf O Hf O O O O O O Hf O O O Hf O Hf O Hf Hf O O O O O Hf O Hf O O O O O Hf Hf O Hf Hf O O O O O O O O O O Mg O O O Lu O O Lu O Mg Mg Mg Lu O O Lu", "tags": "111100101001000000000101111000010101001010100010101100110001111111110011222122222111221121121212111112121112121222121121221212121221122121112122111111111111111111", "positions_angstrom": [[7.128, 4.777, 9.312], [4.039, 2.475, 17.733], [2.828, 0.514, 15.047], [1.192, 0.119, 14.771], [0.617, 8.298, 5.96], [5.634, 7.336, 8.641], [4.723, 6.674, 16.298], [6.863, 6.361, 9.09], [8.341, 0.732, 12.253], [8.092, 10.269, 8.036], [0.619, 5.64, 6.096], [4.919, 8.012, 9.905], [3.835, 1.949, 5.47], [0.667, 4.243, 6.926], [4.625, 6.351, 7.815], [8.202, 0.136, 6.442], [4.425, 3.103, 7.711], [7.179, 9.641, 5.63], [0.771, 4.534, 8.524], [8.822, 2.155, 8.67], [4.677, 1.736, 8.55], [5.933, 4.073, 10.046], [8.435, 2.931, 7.304], [2.279, 8.607, 9.894], [9.223, 5.23, 12.628], [2.885, 5.983, 11.957], [2.989, 0.979, 10.98], [1.352, 7.004, 6.556], [7.817, 1.752, 6.319], [5.42, 7.312, 5.468], [9.778, 3.491, 6.604], [8.734, 7.442, 11.418], [3.579, 0.453, 6.113], [8.502, 4.879, 10.164], [2.006, 3.444, 6.493], [3.675, 8.61, 10.701], [9.753, 10.49, 5.962], [1.272, 7.04, 8.189], [3.809, 4.717, 12.325], [5.799, 8.831, 6.035], [3.912, 10.134, 11.177], [2.869, 7.014, 6.007], [4.338, 6.927, 17.918], [7.788, 0.97, 9.085], [6.238, 1.427, 8.874], [0.658, 9.84, 6.458], [0.181, 6.186, 10.521], [2.009, 0.063, 5.903], [10.227, 9.308, 10.37], [0.725, 9.852, 8.067], [7.883, 0.721, 10.682], [7.18, 0.976, 13.396], [3.978, 0.544, 7.691], [3.627, 3.347, 6.316], [9.738, 8.662, 11.799], [1.67, 0.596, 10.119], [5.976, 8.555, 7.628], [4.214, 4.76, 5.717], [7.401, 4.099, 7.827], [3.405, 9.28, 18.829], [0.54, 8.489, 12.715], [3.89, 1.998, 9.988], [9.217, 5.895, 11.211], [1.207, 5.876, 9.358], [7.426, 1.329, 14.974], [3.484, 7.564, 11.968], [1.076, 9.681, 9.61], [8.816, 9.73, 12.586], [4.566, 9.791, 5.552], [4.319, 6.324, 6.212], [2.564, 1.772, 12.258], [2.582, 5.626, 10.308], [6.803, 4.394, 22.0], [9.391, 2.64, 23.098], [4.14, 9.643, 23.091], [0.105, 2.754, 19.323], [9.393, 9.64, 23.096], [8.244, 0.894, 23.524], [5.394, 6.141, 21.515], [2.672, 6.143, 21.711], [1.557, 4.394, 22.002], [5.662, 5.959, 19.348], [4.274, 4.509, 19.206], [10.178, 9.635, 16.021], [9.39, 6.139, 23.098], [5.434, 4.396, 23.475], [8.963, 9.416, 17.924], [4.327, 5.164, 15.951], [0.184, 7.896, 23.464], [1.578, 6.362, 17.943], [3.571, 7.752, 15.746], [1.557, 7.894, 21.995], [6.933, 5.932, 17.76], [8.242, 4.394, 23.526], [1.32, 0.806, 19.86], [0.183, 4.389, 23.472], [0.77, 3.292, 13.907], [3.663, 9.934, 14.156], [2.489, 8.15, 17.464], [2.799, 0.966, 18.258], [8.981, 8.05, 15.686], [6.806, 7.888, 21.996], [1.545, 4.94, 15.904], [2.67, 2.646, 21.714], [6.697, 0.698, 19.732], [4.229, 0.983, 19.676], [3.294, 10.401, 16.547], [0.145, 2.636, 21.516], [5.387, 2.732, 19.268], [7.924, 6.139, 21.704], [6.374, 7.877, 19.879], [5.391, 2.652, 21.515], [6.807, 0.893, 21.996], [2.67, 9.644, 21.703], [10.443, 9.833, 19.383], [5.433, 0.895, 23.463], [7.594, 0.68, 17.833], [5.277, 9.642, 19.464], [8.244, 7.886, 23.524], [9.353, 1.162, 18.947], [7.919, 2.645, 21.71], [2.993, 7.897, 23.522], [1.059, 8.024, 15.772], [4.14, 2.645, 23.101], [0.831, 7.996, 19.824], [1.554, 0.893, 21.997], [6.041, 7.568, 15.868], [2.993, 0.892, 23.522], [1.345, 4.413, 19.888], [0.142, 9.644, 21.511], [5.434, 7.894, 23.467], [7.694, 7.75, 17.205], [0.063, 6.215, 16.221], [2.993, 4.397, 23.532], [4.142, 6.144, 23.1], [0.156, 6.025, 19.388], [5.393, 9.639, 21.508], [9.495, 6.82, 17.931], [1.456, 2.517, 17.896], [6.677, 4.333, 19.955], [0.149, 6.139, 21.518], [1.023, 9.811, 17.653], [0.184, 0.888, 23.47], [7.916, 9.641, 21.714], [6.375, 9.433, 17.748], [7.692, 2.886, 15.204], [5.096, 9.542, 15.661], [6.945, 2.581, 17.922], [9.487, 1.797, 12.609], [9.551, 4.292, 18.671], [2.623, 4.033, 14.253], [8.786, 0.604, 15.764], [6.321, 0.618, 15.91], [2.216, 8.24, 13.876], [9.127, 5.03, 15.733], [7.947, 4.186, 17.13], [0.847, 1.552, 13.176], [4.209, 3.91, 10.633], [2.857, 4.307, 17.565], [3.071, 2.074, 15.008], [1.95, 6.101, 13.258], [9.287, 3.738, 13.959]]}, "structure_after_r2SCAN": {"cell_angstrom": [10.5, 10.5, 29.0], "elements": "Si O Si O O Si Si O Si O O O O Si O Si O O O O Si O Si O O Si Si Si O O O O Si O O Si O O O Si O O O Si O Si O O O O O O O Si Si O O O O O O O Si Si Si O Si O O Si O O Hf Hf Hf Hf Hf O O O Hf Hf O Hf Hf O O O O O O Hf O O O O O O Hf Hf O Hf O O O O O O Hf O O O Hf O Hf O Hf Hf O O O O O Hf O Hf O O O O O Hf Hf O Hf Hf O O O O O O O O O O Mg O O O Lu O O Lu O Mg Mg Mg Lu O O Lu", "tags": "111100101001000000000101111000010101001010100010101100110001111111110011222122222111221121121212111112121112121222121121221212121221122121112122111111111111111111", "positions_angstrom": [[7.144, 4.777, 9.307], [3.918, 2.264, 17.656], [2.747, 0.402, 15.006], [1.123, -0.014, 14.709], [0.617, 8.298, 5.96], [5.634, 7.336, 8.641], [4.624, 6.502, 16.177], [6.863, 6.361, 9.09], [8.273, 0.643, 12.232], [8.092, 10.269, 8.036], [0.619, 5.64, 6.096], [4.909, 8.017, 9.898], [3.835, 1.949, 5.47], [0.667, 4.243, 6.926], [4.625, 6.351, 7.815], [8.202, 0.136, 6.442], [4.425, 3.103, 7.711], [7.179, 9.641, 5.63], [0.771, 4.534, 8.524], [8.822, 2.155, 8.67], [4.677, 1.736, 8.55], [5.97, 4.056, 10.058], [8.435, 2.931, 7.304], [2.262, 8.61, 9.892], [9.25, 5.225, 12.615], [2.888, 5.959, 11.911], [2.98, 0.978, 10.983], [1.352, 7.004, 6.556], [7.817, 1.752, 6.319], [5.42, 7.312, 5.468], [9.778, 3.491, 6.604], [8.693, 7.396, 11.338], [3.579, 0.453, 6.113], [8.53, 4.857, 10.134], [2.006, 3.444, 6.493], [3.661, 8.607, 10.694], [9.753, 10.49, 5.962], [1.272, 7.04, 8.189], [3.827, 4.706, 12.285], [5.799, 8.831, 6.035], [3.901, 10.133, 11.166], [2.869, 7.014, 6.007], [4.234, 6.756, 17.798], [7.788, 0.97, 9.085], [6.238, 1.427, 8.874], [0.658, 9.84, 6.458], [0.2, 6.183, 10.518], [2.009, 0.063, 5.903], [10.185, 9.301, 10.34], [0.725, 9.852, 8.067], [7.854, 0.664, 10.662], [7.084, 0.89, 13.332], [3.978, 0.544, 7.691], [3.627, 3.347, 6.316], [9.684, 8.614, 11.743], [1.636, 0.587, 10.163], [5.976, 8.555, 7.628], [4.214, 4.76, 5.717], [7.401, 4.099, 7.827], [3.273, 9.083, 18.757], [0.486, 8.426, 12.645], [3.878, 1.987, 9.982], [9.234, 5.867, 11.185], [1.215, 5.871, 9.347], [7.342, 1.206, 14.918], [3.466, 7.545, 11.945], [1.054, 9.678, 9.612], [8.744, 9.642, 12.564], [4.566, 9.791, 5.552], [4.319, 6.324, 6.212], [2.562, 1.779, 12.265], [2.598, 5.62, 10.268], [6.626, 4.197, 21.908], [9.213, 2.444, 23.006], [3.963, 9.446, 22.999], [-0.032, 2.568, 19.223], [9.215, 9.443, 23.004], [8.066, 0.697, 23.432], [5.216, 5.945, 21.423], [2.495, 5.946, 21.619], [1.379, 4.197, 21.91], [5.542, 5.769, 19.239], [4.151, 4.333, 19.076], [10.074, 9.488, 15.94], [9.212, 5.942, 23.006], [5.257, 4.199, 23.382], [8.833, 9.232, 17.831], [4.214, 4.996, 15.822], [0.006, 7.699, 23.372], [1.468, 6.172, 17.858], [3.485, 7.604, 15.646], [1.379, 7.697, 21.902], [6.825, 5.752, 17.667], [8.065, 4.197, 23.434], [1.17, 0.618, 19.781], [0.006, 4.192, 23.38], [0.687, 3.224, 13.808], [3.599, 9.854, 14.09], [2.392, 7.954, 17.378], [2.667, 0.766, 18.2], [8.876, 7.918, 15.578], [6.628, 7.692, 21.904], [1.462, 4.794, 15.796], [2.492, 2.449, 21.622], [6.558, 0.502, 19.644], [4.1, 0.783, 19.6], [3.194, 10.237, 16.484], [-0.032, 2.439, 21.424], [5.256, 2.54, 19.173], [7.747, 5.943, 21.612], [6.235, 7.686, 19.794], [5.213, 2.455, 21.423], [6.629, 0.697, 21.904], [2.492, 9.447, 21.611], [10.309, 9.639, 19.286], [5.255, 0.698, 23.371], [7.468, 0.502, 17.76], [5.151, 9.444, 19.366], [8.066, 7.689, 23.432], [9.226, 0.97, 18.853], [7.742, 2.448, 21.618], [2.816, 7.7, 23.429], [0.963, 7.879, 15.704], [3.963, 2.448, 23.009], [0.696, 7.8, 19.74], [1.377, 0.696, 21.905], [5.952, 7.378, 15.756], [2.816, 0.695, 23.43], [1.197, 4.217, 19.804], [-0.035, 9.448, 21.418], [5.256, 7.697, 23.375], [7.593, 7.566, 17.083], [-0.018, 6.051, 16.12], [2.815, 4.2, 23.439], [3.964, 5.947, 23.008], [0.035, 5.836, 19.283], [5.215, 9.442, 21.416], [9.387, 6.645, 17.824], [1.329, 2.321, 17.811], [6.535, 4.146, 19.865], [-0.028, 5.942, 21.425], [0.91, 9.637, 17.579], [0.006, 0.692, 23.378], [7.739, 9.444, 21.622], [6.244, 9.246, 17.641], [7.605, 2.759, 15.162], [5.019, 9.394, 15.582], [6.825, 2.397, 17.85], [9.422, 1.697, 12.593], [9.439, 4.105, 18.546], [2.571, 3.927, 14.132], [8.699, 0.466, 15.681], [6.235, 0.471, 15.831], [2.142, 8.158, 13.832], [9.026, 4.899, 15.646], [7.829, 4.01, 17.016], [0.799, 1.466, 13.132], [4.248, 3.876, 10.631], [2.73, 4.079, 17.445], [2.944, 1.97, 15.005], [1.921, 6.04, 13.186], [9.194, 3.637, 13.861]]}, "run_times": ["melt and quench of 2 cells with the learned potential PET-MAD, 64 runs (162 atoms): 2,270 to 4,951 s each on 4 vCPUs (AMD EPYC, Intel Xeon).", "r²SCAN relaxation, 128 runs (162 atoms): 87 to 965 s each on 16 vCPUs (AMD EPYC, Intel Xeon).", "HSE06 single point, 4 runs (162 atoms): 624 to 1,263 s each on 16 vCPUs (AMD EPYC, Intel Xeon)."]}